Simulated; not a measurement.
{"formula": "ScSe", "space_group": "Fm-3m", "property": "core-level shift in X-ray photoemission", "of": {"line": "Sc 2p", "reference": "scandium, in space group 194"}, "method": {"name": "r²SCAN without spin–orbit coupling, with a core electron lifted to the Fermi level on one atom in a supercell of 32 atoms, and the valence electrons relaxed (ΔSCF). Our own script subtracts the reference crystal's result", "program": "VASP 6.6.1", "known_error": "In our tests on 43 lines of metals it missed the measured shifts by 0.3 eV on average, and Pd's and Pt's in intermetallics were about 0.6 too high."}, "notes": ["A positive shift is a higher binding energy than the reference's. The initial-state part is from the level's depth in the ground state, and the screening part is positive where the hole is screened less well than in the reference. Satellites, vibrations and surfaces are left out.", "The level's depth is from the crystal's own cell, and the screening part from two runs of the supercell with the same settings, with the hole and without. There the hole's atom is a species of its own, and the others may have softer PAW files.", "The reference was calculated at its measured structure.", "The remaining notes are on the crystal's structure and ground state.", "A real form can lie above another if it is made at high pressure or temperature. DFT can also misrank two forms, as r²SCAN puts rutile above anatase, and hcp Co above bcc."], "caution": "The crystal's structure or ground state is in some doubt; see the notes after the results.", "values": {"binding_energy_from_the_fermi_level_eV": 399.19, "binding_energy_shift_eV": 0.89, "initial_state_part_eV": 1.37, "screening_part_eV": -0.49, "counted_from": "the Fermi level", "reference_counted_from": "the Fermi level"}, "structure": {"cell": {"a": 5.46}, "sites": [["Sc", "4a", 0, 0, 0], ["Se", "4b", 0.5, 0.5, 0.5]], "relaxed_in": "r²SCAN", "starting_structure": "a measured one from the Crystallography Open Database"}, "ground_state": {"method": "r²SCAN", "program": "our DFT code", "energy_above_hull_meV_per_atom": 33, "magnetic_order": "none"}, "notes_on_the_results": {"notes": ["The remaining notes are on the crystal's structure and ground state.", "The crystal lies 33 meV per atom above another structure of this formula, one built by analogy with a form of ScTe, in space group P6_3/mmc."]}, "run_times": {"this_property": ["VASP, r²SCAN ground state with its core levels, 2 runs (2 atoms): 15 s (17×17×17 k-mesh) and 26 s (5,200 k-points) on 16 vCPUs (AMD EPYC).", "VASP, r²SCAN ΔSCF core-level binding energy from a ground state and a core-hole run, 2 runs: 6.2 min (32 atoms, 32 k-points) and 11 min (36 atoms, 48 k-points) on 16 vCPUs (Intel Xeon).", "Together these used 4.7 vCPU-hours.", "Its runs, timed or not, include those on its reference."]}}